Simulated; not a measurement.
{"formula": "Ag3AsS3", "space_group": "R3c", "property": "piezoelectric response", "method": {"name": "r²SCAN, from the Berry phases and stresses of strained cells, the Born charges and the vibrations at Γ, at 0 K", "program": "dft", "known_error": "In our tests of r²SCAN on three crystals like wurtzite, d₃₃ was 2 to 20% from the measured one, and a soft crystal's coefficients, or those whose electrons' and atoms' parts largely cancel, can be much further off."}, "notes": ["The coefficients are the independent ones of one domain, in Voigt's notation, with x along a and y in the plane of a and b. e is for a held strain, and d for a free crystal.", "The remaining notes are on the crystal's structure and ground state.", "r²SCAN puts Cu's and Ag's filled d levels too high, so such a compound's gap is typically 0.6 to 1.1 eV too narrow, and can close."], "caution": "Some of these results are doubtful; see the notes after them.", "values": {"largest_longitudinal_e_C_per_m2": null, "largest_longitudinal_d_pC_per_N": null, "largest_shear_d_pC_per_N": null, "size_of_hydrostatic_d_pC_per_N": null, "largest_longitudinal_g_mV_m_per_N": null, "largest_thickness_coupling_k2_percent": null, "largest_shear_thickness_coupling_k2_percent": null, "largest_clamped_film_e31f_C_per_m2": null, "largest_harvesting_figure_GPa": null, "e_C_per_m2": null, "d_pC_per_N": null}, "structure": {"cell": {"a": 10.733, "c": 9.138}, "sites": [["Ag", "18b", 0.0374, 0.4135, 0], ["As", "6a", 0, 0, 0.1167], ["S", "18b", 0.2155, 0.0996, 0.9971]], "relaxed_in": "r²SCAN", "starting_structure": "a measured one from the Crystallography Open Database"}, "ground_state": {"method": "r²SCAN", "program": "dft", "energy_above_hull_meV_per_atom": 0, "magnetic_order": "none"}, "notes_on_the_results": {"notes": ["No reliable coefficients were found. With the atoms free, the lowest eigenvalue of the elastic constants, which counts a shear's constant twice, is −88.9 GPa, and still −3.5 GPa with the vibrations and strains stiffened by their likely error, so in this method the structure is mechanically unstable. The lowest eigenvalue belongs to a strain in the proportions ε₅ = 0.9, ε₆ = 1, with x along a and y in the plane of a and b. What the strained cells gave in r²SCAN follows. Those numbers are for a cell that is held in this shape, and don't count as results. Elastic constants, with the atoms free and no field: C₁₁ = 23.0, C₁₂ = 60.8, C₁₃ = 28.3, C₃₃ = 30.6, C₄₄ = −12.4 and C₁₄ = −28.6 GPa. Piezoelectric stress coefficients, with x along a and y in the plane of a and b: e₁₅ = 2.31, e₂₂ = −2.99, e₃₁ = 0.15 and e₃₃ = −0.08 C/m².", "The lowest vibration at Γ, at 9 cm⁻¹, is too near zero to tell whether the crystal would distort."]}, "run_times": {"this_property": ["r²SCAN DFPT Γ-point phonons, permittivity and Born charges with their ground state (14 atoms, 54 k-points, further k-points of its own for the field's response): 77 s on 16 vCPUs (AMD EPYC).", "r²SCAN DFPT Γ-point phonons with their ground state (14 atoms, 176 k-points): 96 s on 16 vCPUs (AMD EPYC).", "r²SCAN single point with Berry-phase polarisation, 5 runs (14 atoms, 5×5×5 k-mesh): 55 to 95 s each on 4 vCPUs (AMD EPYC), summing to 7.0 min.", "Together these used 74 vCPU-minutes."]}}